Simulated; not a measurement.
{"property": "hyperfine couplings of a paramagnetic defect, as ESR and ENDOR would see them", "host": "silicon", "formula": "Si", "defect": "Sn on a site of Si next to Te on a site of Si", "symbol": "Sn_Si–Te_Si", "charge": 1, "spin_S": "1/2", "method": "Every coupling is calculated by DFT, and not measured, in the plane-wave PAW program VASP 6.6.1 (a patched build), with the tensors as in Szász, Hornos, Marsman and Gali (Phys. Rev. B 88, 075202). Each is under its method's name: the screened hybrid HSE06; DD-PBE0, an unscreened hybrid with a share of 1/ε∞ = 0.089 of exact exchange (with ε∞ from HSE06 in our DFT code); the meta-GGA r²SCAN; or the GGA PBEsol. With less exact exchange a trapped carrier tends to spread further. The cell has 216 sites, on r²SCAN's lattice from our DFT code, with the Γ point alone, a cutoff of 400 eV and the PAW files Si_GW, Sn_d_GW and Te_GW. The starting structure and the spin came from an earlier search over sites, shapes and spins, in r²SCAN and HSE06 in our DFT code. HSE06 relaxed it at that spin, aiming at forces under 0.05 eV/Å. Each method was then made self-consistent at that one structure and spin, from HSE06's orbitals. To show the one k-point's error, which is probably smaller in the hybrids, PBEsol was also run on a 2×2×2 Monkhorst–Pack mesh. It leaves out the frozen core's polarisation at Si, Sn and Te. The calculation is scalar-relativistic, with no spin–orbit coupling, and so has no g shift and no orbital term. It has no vibrations either. Nuclear spins, moments and abundances are from EasySpin's table, after Stone (IAEA INDC(NDS)-0658 and 0650).", "lab_check": "For nuclei other than transition-metal guests' own, the method passed its check against 73 measured couplings of 45 centres: HSE06's median error in a coupling's size was 7%, with 65 within 30%. DD-PBE0's was 7%, r²SCAN's 10% and PBEsol's 19%. HSE06's median error in 16 measured quadrupole couplings' sizes was 8%, and 58 of 71 centres had the point group of their source's model. Signs weren't checked, and many of the measured values were read from abstracts or from others' tables. Another 8 measured centres have no finished calculation.", "known_error": "In tests in HSE06 on a few centres, the largest coupling of the atom with the most spin changed by up to 7% in a cell twice as large (5 centres, in SiC, AlN, Si₃N₄ and HfO₂), by up to 3% with a higher cutoff and finer grids (9 centres), and by under 1% when relaxed further (10). In the first two of those tests, weaker couplings changed by up to 11% and 6%. All of those were at the Γ point. For five more centres in smaller cells of InGaZnO₄, In₂O₃ and ZnO, three of them at a mean-value point, the higher cutoff and finer grids changed none by over 4%. In narrower gaps the spin reaches further, and the errors are larger: for Se⁺ in Si, in PBEsol, 512 sites on a mesh changed the nearest Si's coupling by about 20%, and a weaker one by over a factor of two. Each PAW file was tested on a few small radicals or free ions, against all-electron X2C in PySCF in the same functional, with the coupling's operator by our own code. Each isotope below has VASP's error in a for the worst test with s-like spin, and for the worst with pure p or d spin, whose a comes from polarisation alone, where there was such a test. Those errors are percentages of the all-electron HSE06 value, and a positive one lies on the side away from zero. With p or d spin, much of r²SCAN's and PBEsol's difference from HSE06 in a is this error in the core's treatment, so b and the atoms' spins compare the functionals more fairly. The field gradients weren't tested in that way. Quadrupole couplings of B, Zn, Ga, Ge and In may be somewhat off. Searching 61 defects again, with three times the random moves, found a lower state at 7 of their 183 stable charges (4%).", "definitions": "Couplings are for H = S·A·I, with the state's whole spin S, and include the sign of the isotope's magnetic moment. The isotropic part a is the contact term. The axial part b is half of the dipolar principal value of largest size, so an axial tensor has a + 2b along its axis and a − b across it. At g = 2, 28.0 MHz splits a line by 1 mT. Vzz is the electric field gradient's principal value of largest size, and η is |Vxx − Vyy|/|Vzz|. In the methods other than HSE06, b and Vzz are from the principal values whose axes lie nearest to HSE06's. An atom's spin is the net spin, in electrons, of all the space that is nearer to it than to any other atom, so a vacancy's is shared among its neighbours. The parts by angular momentum are those within its PAW sphere, which misses much of a diffuse orbital and can take in some of a neighbour's. Places are in Å from the defect's middle. They and the axes are in the Cartesian frame of the primitive cell below. A small v is a vacancy.", "notes": ["In HSE06 22% of the net spin lies on the half of the cell's atoms that are furthest from the defect and from its main spins, so its couplings probably depend on the cell's size."], "structure_in_HSE06": {"in_words": "One Sn lies 0.31 Å from a 4-fold site of Si, with 3 Si at 2.51 to 2.52 Å and 1 Te at 2.83 Å. One Te lies on a 4-fold site of Si, with 3 Si at 2.62 to 2.63 Å and 1 Sn at 2.83 Å. Those two atoms are 2.83 Å apart.", "atoms_as_element_x_y_z_spin": ["Sn -0.82 0.82 0.82 0.04", "Te 0.82 -0.82 -0.82 0.02", "Si -2.13 2.14 -0.87 0.00", "Si 0.87 2.14 2.13 0.00", "Si -2.13 -0.87 2.13 0.00", "Si 2.26 0.81 -2.26 0.09", "Si 2.29 -2.27 0.83 0.09", "Si -0.83 -2.27 -2.29 0.09"]}, "spin_on_all_atoms_by_element": {"HSE06": {"Si": 0.94, "Sn": 0.04, "Te": 0.02}, "DD-PBE0": {"Si": 0.94, "Sn": 0.04, "Te": 0.02}, "r²SCAN": {"Si": 0.95, "Sn": 0.04, "Te": 0.01}, "PBEsol": {"Si": 0.94, "Sn": 0.04, "Te": 0.02}, "PBEsol on the mesh": {"Si": 0.94, "Sn": 0.04, "Te": 0.03}}, "isotopes": {"¹²⁵Te": {"I": "1/2", "γ/2π_MHz/T": -13.545, "natural_abundance_percent": 7.07, "tests_on_radicals": {"with s-like spin": {"all_electron_a_in_HSE06_MHz": -3150, "VASP's_error_percent": {"HSE06": -4, "r²SCAN": -17, "PBEsol": 0}}, "with pure p spin": {"all_electron_a_in_HSE06_MHz": 307, "VASP's_error_percent": {"HSE06": 92, "r²SCAN": 212, "PBEsol": 50}}, "VASP's_error_in_b_in_HSE06_percent": 3}}, "¹¹⁹Sn": {"I": "1/2", "γ/2π_MHz/T": -15.966, "natural_abundance_percent": 8.59, "tests_on_radicals": {"with s-like spin": {"all_electron_a_in_HSE06_MHz": -4108, "VASP's_error_percent": {"HSE06": -2, "r²SCAN": -3, "PBEsol": 4}}, "with pure p spin": {"all_electron_a_in_HSE06_MHz": -1134, "VASP's_error_percent": {"HSE06": -9, "r²SCAN": -22, "PBEsol": 8}}, "VASP's_error_in_b_in_HSE06_percent": 0}}, "²⁹Si": {"I": "1/2", "γ/2π_MHz/T": -8.465, "natural_abundance_percent": 4.6832, "tests_on_radicals": {"with s-like spin": {"all_electron_a_in_HSE06_MHz": -416, "VASP's_error_percent": {"HSE06": 1, "r²SCAN": -5, "PBEsol": 2}}, "with pure p spin": {"all_electron_a_in_HSE06_MHz": -145, "VASP's_error_percent": {"HSE06": 3, "r²SCAN": -15, "PBEsol": 8}}, "VASP's_error_in_b_in_HSE06_percent": -1}}}, "about_the_shells": "No symmetry was imposed on the runs. The approximate point group has those of the crystal's operations that keep the nearby atoms within 0.07 Å (0.2 Å in a flexible network, if its bonds match), and the main spins and their couplings within 15%, in HSE06 or on a mesh if one was run. Spins and tensors are averaged over it, since the supercell and its k-point often have less symmetry than the defect. Where they split like nuclei by more than that, the group found is too low. A shell is the nuclei of one element that lie about as far from the defect's middle and whose principal values match within about 5% of the largest, by symmetry or by chance. Its values are their mean, and its place, neighbours and axis are those of one of them. Only the defect's own atoms, those with the most spin and the most strongly coupled are given, and none that lies nearly as close to the defect's image in the next cell. The values are for one frozen structure, whose spin can be gathered on fewer atoms than ESR finds. A real centre that hops or tunnels between like distortions shows their average, and one on another of the host's sites may differ.", "approximate_point_group": "C3v", "shells": [{"nucleus": "¹²⁵Te", "count": 1, "role": "the defect's own", "place_Å": "0.82 -0.82 -0.82", "from_the_nearest_atom_with_the_most_spin_Å": 2.62, "neighbours": "3 Si at 2.62 to 2.63 Å and 1 Sn at 2.83 Å", "spin_on_each_atom": {"HSE06": 0.018, "DD-PBE0": 0.021, "r²SCAN": 0.013, "PBEsol": 0.024, "PBEsol on the mesh": 0.026}, "spin_in_its_sphere_in_HSE06": {"s": 0.04, "p": -0.021, "d": 0.002}, "isotropic_a_MHz": {"HSE06": -3197, "DD-PBE0": -2942, "r²SCAN": -2979, "PBEsol": -2507, "PBEsol on the mesh": -2358}, "axial_b_MHz": {"HSE06": -17.1, "DD-PBE0": -12.3, "r²SCAN": -21.1, "PBEsol": -6.15, "PBEsol on the mesh": -6.0}, "principal_values_in_HSE06_MHz": [-3231, -3180, -3180], "axis_of_b_in_HSE06": "0.58 -0.58 -0.58"}, {"nucleus": "¹¹⁹Sn", "count": 1, "role": "the defect's own", "place_Å": "-0.82 0.82 0.82", "from_the_nearest_atom_with_the_most_spin_Å": 4.35, "neighbours": "3 Si at 2.51 to 2.52 Å and 1 Te at 2.83 Å", "spin_on_each_atom": {"HSE06": 0.039, "DD-PBE0": 0.038, "r²SCAN": 0.036, "PBEsol": 0.037, "PBEsol on the mesh": 0.036}, "spin_in_its_sphere_in_HSE06": {"s": 0.001, "p": 0.018, "d": 0.001}, "isotropic_a_MHz": {"PBEsol": -9.66, "PBEsol on the mesh": -42.5}, "axial_b_MHz": {"HSE06": -31.8, "DD-PBE0": -31.9, "r²SCAN": -29.9, "PBEsol": -30.8, "PBEsol on the mesh": -30.6}, "principal_values_in_HSE06_MHz": [-79.3, 16.0, 16.0], "axis_of_b_in_HSE06": "0.58 -0.58 -0.58"}, {"nucleus": "²⁹Si", "count": 3, "role": "the one with the most spin in HSE06", "place_Å": "-0.83 -2.27 -2.29", "neighbours": "3 Si at 2.33 to 2.34 Å and 1 Te at 2.63 Å", "spin_on_each_atom": {"HSE06": 0.095, "DD-PBE0": 0.089, "r²SCAN": 0.098, "PBEsol": 0.075, "PBEsol on the mesh": 0.073}, "spin_in_its_sphere_in_HSE06": {"s": 0.002, "p": 0.031, "d": 0.001}, "isotropic_a_MHz": {"PBEsol": -8.2}, "axial_b_MHz": {"HSE06": -10.2, "DD-PBE0": -9.78, "r²SCAN": -10.9, "PBEsol": -8.2, "PBEsol on the mesh": -7.95}, "principal_values_in_HSE06_MHz": [-32.9, -2.2, -2.07], "axis_of_b_in_HSE06": "0.60 0.56 0.56"}, {"nucleus": "²⁹Si", "count": 6, "place_Å": "0.72 4.74 -6.18", "from_the_nearest_atom_with_the_most_spin_Å": 5.76, "neighbours": "4 Si at 2.35 to 2.36 Å", "spin_on_each_atom": {"HSE06": 0.006, "DD-PBE0": 0.006, "r²SCAN": 0.007, "PBEsol": 0.006, "PBEsol on the mesh": 0.007}, "spin_in_its_sphere_in_HSE06": {"s": 0.002, "p": 0.001}, "isotropic_a_MHz": {"HSE06": -19.4, "DD-PBE0": -19.0, "r²SCAN": -19.0, "PBEsol": -19.5, "PBEsol on the mesh": -15.1}, "axial_b_MHz": {"HSE06": -0.35, "DD-PBE0": -0.34, "r²SCAN": -0.39, "PBEsol": -0.28, "PBEsol on the mesh": -0.37}, "principal_values_in_HSE06_MHz": [-20.1, -19.0, -19.0], "axis_of_b_in_HSE06": "0.71 -0.50 0.50"}, {"nucleus": "²⁹Si", "count": 3, "place_Å": "6.18 -6.18 -0.73", "from_the_nearest_atom_with_the_most_spin_Å": 5.74, "neighbours": "4 Si at 2.35 to 2.36 Å", "spin_on_each_atom": {"HSE06": 0.004, "DD-PBE0": 0.004, "r²SCAN": 0.004, "PBEsol": 0.004, "PBEsol on the mesh": 0.005}, "spin_in_its_sphere_in_HSE06": {"s": 0.002, "p": 0.001}, "isotropic_a_MHz": {"PBEsol": -19.1, "PBEsol on the mesh": -14.2}, "axial_b_MHz": {"HSE06": -0.23, "DD-PBE0": -0.24, "r²SCAN": -0.26, "PBEsol": -0.23, "PBEsol on the mesh": -0.24}, "principal_values_in_HSE06_MHz": [-18.6, -18.0, -17.8], "axis_of_b_in_HSE06": "0.67 -0.67 -0.33"}, {"nucleus": "²⁹Si", "count": 3, "place_Å": "6.18 -0.72 -0.72", "from_the_nearest_atom_with_the_most_spin_Å": 4.47, "neighbours": "4 Si at 2.35 to 2.36 Å", "spin_on_each_atom": {"HSE06": 0.002, "DD-PBE0": 0.002, "r²SCAN": 0.002, "PBEsol": 0.003, "PBEsol on the mesh": 0.003}, "spin_in_its_sphere_in_HSE06": {"s": 0.002}, "isotropic_a_MHz": {"PBEsol": -19.6, "PBEsol on the mesh": -15.2}, "axial_b_MHz": {"HSE06": 0.1, "DD-PBE0": 0.09, "r²SCAN": 0.12, "PBEsol": 0.07, "PBEsol on the mesh": 0.07}, "principal_values_in_HSE06_MHz": [-17.2, -17.1, -16.9], "axis_of_b_in_HSE06": "-0.04 0.71 0.71"}, {"nucleus": "²⁹Si", "count": 3, "place_Å": "-4.74 -0.72 -0.72", "from_the_nearest_atom_with_the_most_spin_Å": 4.49, "neighbours": "4 Si at 2.35 to 2.36 Å", "spin_on_each_atom": {"HSE06": 0.002, "DD-PBE0": 0.002, "r²SCAN": 0.002, "PBEsol": 0.002, "PBEsol on the mesh": 0.003}, "spin_in_its_sphere_in_HSE06": {"s": 0.001}, "isotropic_a_MHz": {"PBEsol": -16.3, "PBEsol on the mesh": -11.9}, "axial_b_MHz": {"HSE06": -0.12, "DD-PBE0": -0.1, "r²SCAN": -0.15, "PBEsol": -0.07, "PBEsol on the mesh": -0.04}, "principal_values_in_HSE06_MHz": [-13.6, -13.3, -13.2], "axis_of_b_in_HSE06": "-0.55 0.59 0.59"}, {"nucleus": "²⁹Si", "count": 6, "place_Å": "2.10 -4.82 3.38", "from_the_nearest_atom_with_the_most_spin_Å": 3.62, "neighbours": "4 Si at 2.35 to 2.36 Å", "spin_on_each_atom": {"HSE06": 0.01, "DD-PBE0": 0.01, "r²SCAN": 0.01, "PBEsol": 0.01, "PBEsol on the mesh": 0.009}, "spin_in_its_sphere_in_HSE06": {"s": 0.001, "d": 0.001}, "isotropic_a_MHz": {"HSE06": -9.68, "DD-PBE0": -9.07, "r²SCAN": -9.88, "PBEsol": -7.74, "PBEsol on the mesh": -7.1}, "axial_b_MHz": {"HSE06": -0.45, "DD-PBE0": -0.42, "r²SCAN": -0.49, "PBEsol": -0.34, "PBEsol on the mesh": -0.24}, "principal_values_in_HSE06_MHz": [-10.6, -9.61, -8.85]}], "agreement_between_methods": {"about": "Each is against HSE06. The overlap is 1 − Σ|s − s′|/Σ(|s| + |s′|) over all atoms, and is 1 where their spins are the same. The counts and the mean are over the shells above that have a principal value of 5 MHz or more in HSE06, and the mean is of the changes' sizes, in the principal value whose axis lies nearest to that of HSE06's largest.", "DD-PBE0": {"overlap_of_the_atoms'_spins": 0.98, "shells_with_the_same_sign_of_a": "8 of 8", "same_strongest_shell": true, "mean_change_in_the_largest_principal_value_percent": 5}, "r²SCAN": {"overlap_of_the_atoms'_spins": 0.97, "shells_with_the_same_sign_of_a": "7 of 8", "same_strongest_shell": true, "mean_change_in_the_largest_principal_value_percent": 10}, "PBEsol": {"overlap_of_the_atoms'_spins": 0.93, "shells_with_the_same_sign_of_a": "8 of 8", "same_strongest_shell": true, "mean_change_in_the_largest_principal_value_percent": 15}}, "host_crystal": {"space_group": "Fd-3m", "primitive_cell_Å": ["0.0000 2.7221 -2.7221", "-2.7221 -2.7221 0.0000", "0.0000 2.7221 2.7221"], "supercell_matrix": [[-3, -6, -3], [-3, 0, 3], [-3, 0, -3]], "nearest_image_Å": 16.3}, "run_times": ["a rough start in PBEsol or PBEsol+U, an HSE06 relaxation, and the couplings in HSE06 and then in the three other methods, and in PBEsol on a mesh, in VASP (216 atoms): 8,394 s on 32 vCPUs (AMD EPYC)."]}